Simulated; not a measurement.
{"formula": "Sr2TeF2", "space_group": "I4/mmm", "property": "electric field gradients and quadrupole couplings", "method": {"name": "r²SCAN", "program": "dft", "known_error": "In our tests on 74 crystals, 83 quadrupole couplings of various elements lay typically 10% from the measured ones, and within 25% four times in five, though small ones can be far off."}, "notes": ["The gradients are for atoms at rest. Vzz is the tensor's principal value of largest size. A coupling is the size of eQVzz/h, for the isotope's tabulated quadrupole moment Q (Stone, IAEA, INDC(NDS)-0833, 2021).", "Spin–orbit coupling is left out, which can move the gradients at and beside Te. In our tests it moved some heavy elements' by next to nothing, and Bi's in Bi₂Se₃ by over half.", "The remaining notes are on the crystal's structure and ground state.", "The gap in r²SCAN is typically 20 to 30% too narrow, by our tests."], "values": {"sites": {"Sr": {"Vzz_1e21_V_per_m2": 2.53, "asymmetry": 0.0, "Vzz_axis": "along c", "isotope": "87Sr", "quadrupole_coupling_size_MHz": 18.7, "highest_NQR_line_MHz": 3.12}, "Te": {"Vzz_1e21_V_per_m2": 2.64, "asymmetry": 0.0}, "F": {"Vzz_1e21_V_per_m2": 0.27, "asymmetry": 0.0}}}, "structure": {"cell": {"a": 4.161, "c": 13.18}, "sites": [["Sr", "4e", 0, 0, 0.3534], ["Te", "2a", 0, 0, 0], ["F", "4d", 0, 0.5, 0.25]], "relaxed_in": "r²SCAN", "starting_structure": "a calculated one, made by putting other elements into a structure from the Materials Project or the Crystallography Open Database and relaxing it with the learned potential PET-OMat"}, "ground_state": {"method": "r²SCAN", "program": "dft", "energy_above_hull_meV_per_atom": 16, "magnetic_order": "none"}, "run_times": {"this_property": ["r²SCAN single point with electric field gradients (5 atoms, 400 k-points): 5 s on 4 vCPUs (AMD EPYC)."]}}